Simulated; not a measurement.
{"formula": "Zr2Au", "space_group": "I4/mmm", "property": "optical response and colour of a metal", "method": {"name": "r²SCAN", "program": "dft", "known_error": "In our tests on 21 metals, its reflectance near 633 nm missed the measured one by 4 percentage points in the median, but by 19 to 28 in copper, TiN and AuAl₂, and in an earlier test by 38 in VN."}, "notes": ["The spectrum is that of independent particles, without local fields or spin–orbit coupling. The free electrons' damping isn't calculated, but taken as 0.1 eV. The transitions between bands are smeared by 0.1 eV, and their lifetimes, which would smooth peaks and dips, are left out.", "A reflectance is a flat surface's at normal incidence, and the colour is that of its mirror reflection in daylight. They and ε are means over polarisations. The film is free-standing and has that mean ε, and the sunlight is AM1.5G. The sphere is far smaller than the wavelength, and a value for a range is a mean over photon energy. The dip is the lowest clear local minimum from 390 to 750 nm, and its place is only rough.", "r²SCAN puts the filled d bands of Au too high, so any transitions from them begin too low, in a true metal by some tenths of an eV.", "The lowest plasmon is taken as the first energy at which ε₁ rises through zero with an ε₂ under 2, or under 5 if that zero is sharp. The strongest peak of energy loss can lie far higher. Over 8 eV ε₁ often grazes zero, so the plasmon can be many eV wide, and another zero could have counted. Its energy hasn't been tested against measurement."], "caution": "The crystal's structure or ground state is in some doubt; see the notes after the results.", "structure": {"cell": {"a": 3.297, "c": 11.667}, "sites": [["Zr", "4e", 0, 0, 0.3402], ["Au", "2a", 0, 0, 0]], "relaxed_in": "r²SCAN", "starting_structure": "a measured one from the Crystallography Open Database"}, "values": {"unscreened_plasma_energy_of_free_electrons_eV": 3.7, "least_unscreened_plasma_energy_over_polarisations_eV": 3.59, "polarisation_of_plasmon_and_onset": "none, as they are those of the mean ε", "lowest_plasmon_eV": 14.05, "interband_onset_eV": null, "reflectance_percent": {"450 nm": 60, "550 nm": 56, "633 nm": 60, "650 nm": 59}, "permittivity_at_633_nm": {"ε1": -0.76, "ε2": 27}, "dip_in_reflectance": {"wavelength_nm": 520, "reflectance_percent": 55}, "interband_ε2": {"0.5 eV": 52, "0.75 eV": 52, "1 eV": 30, "1.25 eV": 27, "1.5 eV": 33, "2 eV": 26, "3 eV": 14, "5 eV": 7.9}, "plasmonic_quality_−ε1/ε2_at_633_nm": 0.03, "colour_CIELAB": {"L*": 80, "a*": 4, "b*": -3, "C*": 5}, "sunlight_absorbed_by_an_opaque_piece_percent": 41, "daylight_through_a_10_nm_film_percent": 19, "width_of_hyperbolic_range_eV": 0.0, "absorption_of_a_small_sphere_in_water_um2_per_um3": {"400 to 700 nm": 13, "700 to 1350 nm": 4.4}, "mean_interband_ε2_from_800_to_2500_nm": 38}, "ground_state": {"method": "r²SCAN", "program": "dft", "energy_above_hull_meV_per_atom": 0, "magnetic_order": "none"}, "notes_on_the_results": {"notes": ["The free electrons' plasma energy is 3.70 eV (3.8 across c and 3.6 along c). The mean ε₁ first rises through zero at 0.47 eV, but with an ε₂ of 62 that is too damped to count as a plasmon. The lowest zero that is sharp, or has little loss, is the plasmon at 14.05 eV.", "Up to 8 eV, the mean ε₂ of the transitions between bands has a local peak of 59 at 0.6 eV. It is already over 1 at 0.3 eV, the lowest energy that is looked at, so no onset is given. A clear window, in which it stays under 1 just above the plasmon, is looked for only where the plasmon lies under 5 eV.", "At 633 nm, by axis, ε is 1.3 + 30i across c and −4.8 + 23i along c.", "The absorption of a small sphere of it in water has no strong, clear peak between 0.5 and 5 eV, but rises to 60 μm² per μm³ by 5 eV. The sphere's plasmon needs ε₁ near −3.5 and a small ε₂.", "From 3.65 eV to 4.97 eV, ε₁ is negative for one polarisation and positive for another, and that is the widest of several such stretches. But to count as hyperbolic it has to be larger in size than ε₂ in both, and no such range is 0.05 eV wide. Within that stretch it comes nearest at 3.93 eV, where ε is −2.1 + 8.7i across c and 1.7 + 7.4i along c.", "The remaining notes are on the crystal's structure and ground state.", "Learned potentials relaxed some other structures of this formula and put them higher, and DFT didn't calculate them, so one may still be lower."]}, "run_times": {"this_property": ["r²SCAN single point with independent-particle optics (3 atoms, 1,125 k-points, 29 empty bands): 3.4 min on 4 vCPUs (Intel Xeon)."]}}